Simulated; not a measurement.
{"material": "amorphous SiO₂/largely crystalline HfO₂ with an oxide layer of 75% W and 25% Mo", "family": "dipole layers between amorphous silica and largely crystalline hafnia", "design": {"dopant": "W", "codopant": "Mo", "share": 25}, "added_cations_1e14_per_cm2": {"Mo": 1.81, "W": 5.44}, "method": "Learned potentials made this structure. NEP89 quenched the two films, and PET-MAD relaxed them, and then, with every mass set to 25 u, melted the middle of the stack at 5000 K, held it at 3200 K for 4.5 ps, cooled it to 1400 K in 9 ps and then to 100 K, and relaxed it. r²SCAN at 500 eV (PAW, Γ point, dipole correction) then relaxed it for up to 12 steps, towards 0.12 eV/Å. Atoms tagged 0 stayed where the potentials put them, and those tagged 2 moved as one body. The undoped stacks' and crystalline oxides' values were calculated beforehand in the DFT code, with the same PAW files. A threshold shift is the vacuum step of a blank, which is the same stack with a layer of HfO₂, less this stack's.", "check_against_measurements": "This method missed its check: for six elements, differences between mean shifts were 0.32 V off, where 0.25 was allowed and predicting no change gives 0.44. That supports a large change's direction, and not its size. The other quantities are unchecked. No measured shift was compared for Mo. No measured shift was compared for W.", "limits": "There is no silicon channel, gate metal or fixed charge, and the layer was put at the interface by hand. The potentials have no explicit long-range electrostatics. PET-MAD's energies favour large dipoles more than r²SCAN's do, so it probably exaggerates differences between layers. The slab's free faces can set its gap. The melt's height is fixed by an assumed volume for each oxide, which the added thickness mostly repeats.", "note": "This is one small glass. Its step scatters from glass to glass by 0.6 to 1.2 V, depending on the layer, so only the mean of many is a prediction. A state's shares are as the DFT code divides it among the atoms, and another division would give other shares.", "zero_of_the_shifts": "The blank only adds HfO₂ to HfO₂, which should shift nothing, yet its vacuum step lies 0.26 ± 0.05 V from that of the stack with no layer, for an unknown cause. So the zero of these shifts is unsure by about that much, and those from the blank were mostly more negative than the measured ones. This layer's mean shift is negative from the blank and positive from the stack with no layer, so the calculation doesn't show which way it moves a threshold.", "threshold_shift_of_all_cells_V": {"mean": -0.197, "standard_error": 0.074, "cells": 125, "mean_from_the_stack_with_no_layer": 0.069}, "r2SCAN": {"vacuum_step_hafnia_less_silica_eV": -0.776, "slab_gap_eV": 2.286, "highest_filled_state_shares": {"O": 0.94, "Si": 0.0, "Hf": 0.05, "W": 0.0, "Mo": 0.0}, "lowest_empty_state_shares": {"O": 0.4, "Si": 0.01, "Hf": 0.02, "W": 0.5, "Mo": 0.09}, "threshold_shift_V": -1.001, "largest_force_left_eV_per_angstrom": 0.067, "dopants": {"Mo": {"effective_coordination_number": 3.8, "oxygen_bond_angstrom": 1.758, "share_of_its_oxygens_on_Si": 0.38, "share_of_its_oxygens_on_Hf": 0.12}, "W": {"effective_coordination_number": 4.64, "oxygen_bond_angstrom": 1.836, "share_of_its_oxygens_on_Si": 0.2, "share_of_its_oxygens_on_Hf": 0.52}}, "Si_O_Si_bridges": 44, "oxygens_on_one_Si": 8, "O_O_bonds": 0}, "structure_from_the_learned_potentials": {"cell_angstrom": [10.5, 10.5, 31.0], "elements": "O O Si O Si Si Si O O O O Si O O O O O O O Si O Si O Si O Si Si O O Si O Si O O O O O Si O O Si O Si Si O O Si O O O O Si Si O O O Si O Si O O O O O O O O Si O Si Si O O O O O Hf O O Hf Hf Hf O O Hf O O O O O Hf O O Hf Hf Hf Hf O O O O O Hf O Hf O O O Hf O O O O O O O Hf Hf Hf Hf Hf O Hf Hf O O O O O O Hf O O Hf O O O Hf O O Hf O O O O O O O O W O Mo O O O O O W O O O O O W O O O O W O O Mo W O W O", "tags": "10101110010010010110101010010010010000111011101000000100111001110110001011212111111121122221121212111121122121122222111111212111111121111221111111111111111111111111111111111111", "positions_angstrom": [[3.669, 1.402, 9.919], [4.858, 1.587, 7.538], [5.101, 7.06, 9.33], [4.294, 5.002, 6.616], [0.599, 3.787, 11.377], [3.232, 1.97, 11.36], [2.186, 7.874, 14.064], [9.667, 4.363, 6.02], [8.791, 8.791, 8.164], [1.849, 2.792, 11.173], [9.619, 6.216, 7.684], [8.195, 3.984, 6.641], [4.509, 6.536, 10.74], [8.882, 0.385, 5.069], [7.023, 5.058, 6.285], [10.231, 3.956, 10.016], [2.601, 3.229, 5.804], [3.304, 0.633, 12.248], [7.849, 2.652, 10.509], [2.325, 1.642, 5.905], [1.492, 3.655, 15.594], [7.65, 1.052, 5.915], [3.335, 7.281, 13.076], [9.894, 7.629, 8.42], [0.791, 7.46, 13.378], [5.708, 5.776, 6.873], [1.197, 8.036, 6.144], [9.209, 6.285, 12.384], [0.794, 8.129, 7.742], [0.125, 5.529, 6.59], [5.909, 8.441, 9.578], [8.999, 10.402, 8.169], [2.305, 1.253, 7.508], [5.518, 5.776, 12.897], [0.942, 1.291, 5.162], [7.701, 0.554, 7.467], [5.988, 5.991, 8.46], [3.509, 1.893, 8.415], [6.785, 0.054, 10.866], [7.843, 8.049, 11.174], [4.7, 7.078, 12.271], [0.524, 9.231, 5.292], [6.531, 8.954, 10.972], [3.184, 0.273, 13.819], [9.703, 0.059, 14.56], [8.339, 3.732, 8.238], [0.102, 6.032, 13.117], [3.242, 3.494, 8.425], [4.696, 9.592, 6.981], [5.389, 7.23, 6.211], [7.774, 2.646, 5.862], [4.857, 0.524, 6.28], [4.173, 8.086, 6.889], [8.038, 5.391, 10.307], [3.883, 7.493, 8.382], [3.593, 0.827, 5.296], [8.6, 3.94, 9.797], [2.257, 9.487, 14.125], [8.739, 6.737, 10.933], [1.544, 5.079, 7.25], [6.196, 0.616, 5.382], [6.542, 3.25, 13.761], [4.32, 3.06, 11.967], [9.962, 7.26, 9.993], [0.556, 6.672, 5.524], [9.11, 0.475, 9.682], [1.073, 5.154, 12.116], [10.387, 0.167, 5.649], [2.803, 8.039, 6.028], [2.924, 4.26, 7.02], [8.077, 1.06, 10.798], [10.269, 0.291, 7.259], [5.051, 2.72, 22.648], [8.568, 0.812, 23.153], [6.087, 4.462, 24.107], [3.607, 9.58, 19.743], [1.812, 6.208, 25.084], [5.04, 6.204, 22.672], [1.992, 2.856, 19.576], [1.58, 6.104, 21.231], [6.19, 2.096, 17.785], [5.193, 0.157, 20.383], [3.292, 0.991, 21.375], [8.517, 8.185, 22.993], [9.498, 0.96, 24.862], [7.789, 2.639, 21.557], [0.5, 0.754, 21.863], [6.086, 0.962, 24.114], [8.284, 2.71, 25.209], [3.142, 7.96, 25.045], [6.975, 6.214, 23.489], [0.915, 8.289, 17.86], [3.646, 7.677, 17.66], [1.813, 9.706, 25.088], [4.045, 7.929, 23.213], [6.976, 2.711, 23.489], [1.475, 2.488, 21.507], [8.282, 6.204, 25.204], [7.851, 6.134, 21.636], [0.536, 4.211, 21.866], [8.75, 9.492, 20.099], [10.202, 5.959, 20.466], [9.499, 4.46, 24.849], [0.741, 5.593, 17.094], [3.822, 3.994, 19.448], [3.138, 0.958, 25.035], [0.061, 2.702, 24.146], [10.043, 3.221, 17.49], [6.976, 9.712, 23.492], [8.486, 4.382, 23.17], [2.496, 6.192, 23.201], [8.281, 9.706, 25.215], [0.06, 6.208, 24.148], [0.06, 9.706, 24.157], [6.085, 7.962, 24.116], [0.773, 4.455, 25.922], [4.089, 4.469, 23.199], [4.095, 0.983, 23.285], [7.294, 8.815, 18.598], [9.034, 4.327, 21.173], [0.6, 1.693, 18.595], [7.514, 1.281, 16.393], [9.498, 7.96, 24.858], [9.153, 7.627, 20.961], [3.14, 4.462, 25.034], [3.199, 7.655, 21.272], [0.663, 8.078, 21.343], [2.554, 9.647, 23.188], [4.736, 1.909, 16.517], [5.005, 5.57, 19.597], [4.309, 7.449, 19.543], [4.952, 9.69, 22.566], [0.772, 0.96, 25.931], [8.869, 0.838, 21.165], [2.312, 6.178, 19.231], [0.984, 1.241, 13.17], [9.905, 2.375, 20.167], [1.811, 2.707, 25.082], [0.771, 7.954, 25.929], [6.91, 0.102, 21.557], [1.953, 9.73, 21.038], [3.11, 4.46, 21.315], [6.392, 4.095, 17.517], [2.593, 2.68, 23.243], [5.375, 7.564, 14.928], [8.322, 7.123, 19.107], [5.894, 8.6, 20.028], [8.674, 0.93, 12.298], [6.668, 0.439, 18.913], [3.072, 2.696, 16.194], [4.66, 10.334, 14.359], [5.122, 4.03, 13.328], [9.964, 3.214, 12.387], [8.65, 5.378, 16.714], [1.018, 0.053, 19.493], [5.514, 8.49, 12.176], [2.944, 1.643, 14.619], [10.354, 4.316, 16.121], [6.366, 6.993, 17.739], [4.086, 4.037, 14.715], [10.016, 0.629, 17.19], [4.959, 2.302, 19.427], [10.231, 5.321, 14.505], [8.766, 0.02, 16.103], [5.818, 9.425, 17.007], [3.379, 4.029, 17.428], [2.196, 7.223, 15.548], [2.123, 1.6, 17.174], [9.887, 1.709, 13.497], [8.539, 8.966, 16.941], [7.395, 9.57, 14.697], [5.771, 9.179, 15.266], [1.955, 7.027, 17.44], [8.051, 4.546, 19.407], [7.443, 5.546, 18.029], [9.588, 2.76, 14.955]]}, "structure_after_r2SCAN": {"cell_angstrom": [10.5, 10.5, 31.0], "elements": "O O Si O Si Si Si O O O O Si O O O O O O O Si O Si O Si O Si Si O O Si O Si O O O O O Si O O Si O Si Si O O Si O O O O Si Si O O O Si O Si O O O O O O O O Si O Si Si O O O O O Hf O O Hf Hf Hf O O Hf O O O O O Hf O O Hf Hf Hf Hf O O O O O Hf O Hf O O O Hf O O O O O O O Hf Hf Hf Hf Hf O Hf Hf O O O O O O Hf O O Hf O O O Hf O O Hf O O O O O O O O W O Mo O O O O O W O O O O O W O O O O W O O Mo W O W O", "tags": "10101110010010010110101010010010010000111011101000000100111001110110001011212111111121122221121212111121122121122222111111212111111121111221111111111111111111111111111111111111", "positions_angstrom": [[3.713, 1.376, 9.914], [4.858, 1.587, 7.538], [5.107, 7.058, 9.341], [4.294, 5.002, 6.616], [0.709, 3.687, 11.407], [3.366, 1.882, 11.41], [2.453, 7.741, 14.199], [9.667, 4.363, 6.02], [8.791, 8.791, 8.164], [1.969, 2.688, 11.248], [9.619, 6.216, 7.684], [8.195, 3.984, 6.641], [4.544, 6.5, 10.751], [8.882, 0.385, 5.069], [7.023, 5.058, 6.285], [10.332, 3.792, 10.031], [2.601, 3.229, 5.804], [3.56, 0.553, 12.309], [7.946, 2.564, 10.534], [2.325, 1.642, 5.905], [1.906, 3.426, 15.645], [7.65, 1.052, 5.915], [3.572, 7.062, 13.229], [9.894, 7.629, 8.42], [1.05, 7.331, 13.527], [5.708, 5.776, 6.873], [1.197, 8.036, 6.144], [9.434, 6.29, 12.463], [0.794, 8.129, 7.742], [0.125, 5.529, 6.59], [5.951, 8.412, 9.623], [8.999, 10.402, 8.169], [2.305, 1.253, 7.508], [5.733, 5.632, 12.818], [0.942, 1.291, 5.162], [7.701, 0.554, 7.467], [5.988, 5.991, 8.46], [3.509, 1.893, 8.415], [6.931, -0.043, 10.968], [7.921, 7.922, 11.202], [4.855, 6.937, 12.296], [0.524, 9.231, 5.292], [6.633, 8.861, 11.018], [3.573, 0.1, 13.876], [9.934, -0.063, 14.588], [8.339, 3.732, 8.238], [0.324, 5.934, 13.189], [3.242, 3.494, 8.425], [4.696, 9.592, 6.981], [5.389, 7.23, 6.211], [7.774, 2.646, 5.862], [4.857, 0.524, 6.28], [4.173, 8.086, 6.889], [8.209, 5.294, 10.401], [3.883, 7.493, 8.382], [3.593, 0.827, 5.296], [8.698, 3.847, 9.81], [2.579, 9.355, 14.151], [8.894, 6.661, 11.003], [1.544, 5.079, 7.25], [6.196, 0.616, 5.382], [6.873, 3.098, 13.546], [4.452, 2.991, 12.0], [10.03, 7.24, 9.985], [0.556, 6.672, 5.524], [9.182, 0.431, 9.68], [1.201, 5.084, 12.077], [10.387, 0.167, 5.649], [2.803, 8.039, 6.028], [2.924, 4.26, 7.02], [8.211, 0.981, 10.866], [10.269, 0.291, 7.259], [5.407, 2.35, 22.878], [8.915, 0.451, 23.368], [6.435, 4.093, 24.333], [3.949, 9.218, 19.987], [2.16, 5.839, 25.31], [5.392, 5.832, 22.906], [2.353, 2.569, 19.745], [1.954, 5.764, 21.448], [6.545, 1.783, 17.997], [5.561, -0.2, 20.595], [3.665, 0.654, 21.587], [8.864, 7.835, 23.21], [9.845, 0.59, 25.087], [8.155, 2.294, 21.774], [0.861, 0.425, 22.075], [6.433, 0.592, 24.34], [8.631, 2.34, 25.434], [3.489, 7.591, 25.271], [7.323, 5.845, 23.714], [1.331, 8.05, 18.11], [4.06, 7.344, 17.844], [2.16, 9.336, 25.313], [4.395, 7.56, 23.447], [7.323, 2.342, 23.715], [1.878, 2.137, 21.699], [8.629, 5.835, 25.43], [8.197, 5.784, 21.851], [0.89, 3.824, 22.064], [9.107, 9.164, 20.311], [10.568, 5.638, 20.749], [9.847, 4.091, 25.074], [1.171, 5.377, 17.159], [4.167, 3.703, 19.615], [3.485, 0.588, 25.26], [0.408, 2.333, 24.371], [10.563, 2.977, 17.559], [7.323, 9.342, 23.718], [8.821, 4.032, 23.399], [2.844, 5.817, 23.425], [8.628, 9.336, 25.44], [0.407, 5.838, 24.374], [0.407, 9.336, 24.383], [6.432, 7.592, 24.341], [1.12, 4.086, 26.147], [4.441, 4.097, 23.431], [4.447, 0.609, 23.516], [7.676, 8.492, 18.76], [9.392, 3.989, 21.396], [0.984, 1.411, 18.758], [7.956, 1.016, 16.641], [9.845, 7.591, 25.083], [9.506, 7.297, 21.187], [3.487, 4.092, 25.259], [3.561, 7.28, 21.512], [1.022, 7.767, 21.55], [2.914, 9.294, 23.411], [5.153, 1.65, 16.634], [5.359, 5.261, 19.775], [4.639, 7.126, 19.765], [5.309, 9.311, 22.78], [1.12, 0.591, 26.156], [9.225, 0.502, 21.372], [2.655, 5.904, 19.416], [1.221, 1.237, 13.282], [10.24, 2.001, 20.297], [2.159, 2.338, 25.308], [1.119, 7.585, 26.155], [7.254, -0.24, 21.77], [2.29, 9.408, 21.257], [3.476, 4.104, 21.508], [6.845, 3.762, 17.756], [2.95, 2.322, 23.465], [5.734, 7.331, 15.039], [8.71, 6.808, 19.314], [6.255, 8.272, 20.172], [8.922, 0.824, 12.306], [7.022, 0.112, 19.114], [3.506, 2.462, 16.326], [5.037, 10.092, 14.385], [5.406, 3.882, 13.312], [10.112, 3.126, 12.462], [9.076, 5.088, 16.864], [1.439, -0.2, 19.687], [5.637, 8.365, 12.224], [3.334, 1.432, 14.734], [10.785, 4.076, 16.178], [6.833, 6.679, 17.856], [4.532, 3.812, 14.806], [10.535, 0.355, 17.211], [5.296, 2.01, 19.589], [10.588, 5.135, 14.567], [9.18, -0.22, 16.24], [6.154, 9.154, 17.143], [3.773, 3.8, 17.556], [2.522, 7.18, 15.716], [2.553, 1.395, 17.32], [10.098, 1.601, 13.571], [8.947, 8.754, 17.139], [7.768, 9.282, 14.905], [6.113, 8.942, 15.395], [2.343, 6.798, 17.599], [8.542, 4.246, 19.577], [7.896, 5.239, 18.204], [9.858, 2.644, 15.054]]}, "run_times": ["melt and quench of 2 cells with the learned potential PET-MAD, 64 runs (176 atoms): 2,081 to 5,469 s each on 4 vCPUs (AMD EPYC, Intel Xeon).", "r²SCAN relaxation, 127 runs (176 atoms): 154 to 815 s each on 16 vCPUs (AMD EPYC, Intel Xeon).", "HSE06 single point, 4 runs (176 atoms): 682 to 804 s each on 16 vCPUs (AMD EPYC, Intel Xeon)."]}